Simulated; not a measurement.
{"fragment": "H", "formula": "H", "covered_by": "H*, 16 in the cell, or 14.9 a nm²", "face": "RuAl(100)", "about": "Part of a network of reactions for the thermal atomic layer deposition of RuAl on itself. The slab was cut from the crystal at rev-vdW-DF2's lattice (a = 2.993 Å), and is 8.8 Å thick, with its lowest 57% of atoms held and Al outermost. In rev-vdW-DF2 it had the lowest surface energy of 8 endings of 5 low-index faces that aren't polar, each in its smallest cell, at chemical potentials midway between those of the film's equilibria with its two neighbouring solids. In rev-vdW-DF2's tests of this slab with Cl, CO and an adatom, a finer k-mesh than the energies' moved an energy of adsorption by up to 0.02 eV (0.9%), a wider cell (where the site was the same) by 0.02 eV (0.9%), and more held layers by 0.02 eV (1.2%), where the percentages are of those energies' mean size.", "method": "Plane-wave PAW DFT in our DFT code. rev-vdW-DF2 made the structures and vibrations, from starts that learned potentials proposed, and r²SCAN+rVV10, optB88-vdW and RPBE are single points on those structures. optB88-vdW is close kin to rev-vdW-DF2, so their agreement shows little. RPBE has no dispersion, so it binds large fragments too weakly, to the slab and to each other. A star marks what is adsorbed. Energies are electronic, with no zero-point energy unless they say so. PET-MAD ran with D3 dispersion. The slab is Al48Ru36, with its lowest 48 atoms held, in a cell of 1.07 nm² by 25 Å, with a dipole correction. Its k-mesh is 2×2 shifted for structures and 3×3 for energies, which are extrapolated from a Gaussian smearing of 0.2 eV. Each energy had a search for lower electronic states. rev-vdW-DF2's also tested for a magnet, and the other methods have spin only where it found one. In a bond or a structure the slab's atoms are marked (s) and the layer's (l), and z is from the slab's highest atom under the layer alone. Atoms count as bonded within 1.22 times the sum of their covalent radii plus 0.1 Å, and hollows of different stacking aren't told apart. Wavenumbers are with the slab held still, so by the reduced mass the stretch of a bond to one of its atoms is too low, by up to about half where that atom is much the lighter. The layer is held still too, so the stretch of a heavy atom's bond to one of its light atoms can be several times too low. The layer's copies are spectators, and whatever the equation names is added to them. Every structure has that same count, which stay whole on the slab but are arranged anew, and its energy is taken against the layer alone, as its own search arranged it, which needn't be the lowest way. What is added can squeeze the spectators into the rest of a small cell, which can cost more than on a wide face at this coverage. Only a metal atom that is added, bare or in a complex, may bond to spectators, and not if one of its ligands is their like. Any other bond to one counts as another species, and so as another step. Whether such a layer would form, or last at a process's temperature, isn't tested here.", "the_layer_alone_in_rev-vdW-DF2": {"copies_by_their_bonds": {"H to 1 Ru": 9, "H to 1 Al": 7}}, "known_errors": ["Against 9 binding energies of H, O and small molecules on Ru, Rh and Ir, derived from measurements, the mean absolute error was 0.33 eV (29% of the mean size) in rev-vdW-DF2, 0.49 (43%) in r²SCAN+rVV10, 0.33 (29%) in optB88-vdW and 0.29 (25%) in RPBE. In rev-vdW-DF2, all of them were too strong. RPBE's error is mostly that of NH₃ and two alkanes, which it binds too weakly or not at all. In rev-vdW-DF2, 7 differences between them of over 0.2 eV (0.61 on average) were 25% off, and 100% had the right sign. So rev-vdW-DF2 missed our pass mark (0.2 eV and 25%, with differences under 50% off and 85% right in sign). Trends between faces are barely tested. No measured case had a halogen, a precursor or a large ligand, or was on Mo or a compound.", "That check is of clean faces. Among spectators only two values were checked, water's binding among O on Ru and CO's barrier to burning among O on Rh (with 0.44 of a layer, against the measured 0.5), and the mean absolute error was 0.18 eV (20% of the mean size) in rev-vdW-DF2, 0.33 (37%) in r²SCAN+rVV10, 0.18 (21%) in optB88-vdW and 0.27 (30%) in RPBE. These are too few for a pass.", "A lower arrangement may exist. A fragment that is no step's reactant has seldom had such a start.", "Of 161 random states and tops on covered faces, a search twice as long from another seed found one lower by over 0.1 eV for 29 (18%), by 1.12 eV at most, and only a higher one for 25. It found one for 1 of the 2 that had none.", "In 14 random cases with no spin in the narrower cells, VASP's r²SCAN+rVV10 gave the saddles' heights over their two ends within 0.008 eV of this program's on average (1.0% of their mean size), and 0.04 eV at worst."], "search": "The learned potential PET-MAD relaxed 68 starts, and then 32 changes to the lowest. One more had DFT's state on the clean face, held while the spectators settled. Some were set aside, as it bonded to a spectator (4 starts); a spectator rose out of contact with the slab (2 starts). Another learned potential relaxed the lowest again. DFT relaxed 6 of the proposed structures.", "reaction": "0.5 H2(g) → H*", "its_energy_eV": {"covered": {"rev-vdW-DF2": -0.31, "r²SCAN+rVV10": -0.49, "optB88-vdW": -0.24, "RPBE": -0.15, "range": "0.34 eV, 114% of their mean size (0.25 eV without RPBE)", "signs": "agree"}, "clean": {"rev-vdW-DF2": -0.19, "r²SCAN+rVV10": -0.1, "optB88-vdW": -0.25, "RPBE": -0.16}}, "rise_from_the_clean_face_eV": {"rev-vdW-DF2": -0.12, "r²SCAN+rVV10": -0.39, "optB88-vdW": 0.0, "RPBE": 0.01, "range": "0.40 eV, 308% of their mean size (0.39 eV without RPBE)", "signs": "too near zero to tell"}, "in_rev-vdW-DF2": {"bonded": "H to 1 Ru", "bonded_on_the_clean_face": "H to 1 Al", "bonds_to_the_slab_Å": {"H1–Ru(s)": [1.68]}, "bader_charge_e": -0.43, "work_function_eV": {"the_layer_alone": 5.46, "with_it": 5.39}, "wavenumbers_cm-1": "616 631 1688", "to_the_nearest_spectators_Å": ["H1–H(l) 2.46", "H1–H(l) 2.52", "H1–H(l) 2.95"], "structure_Å": "H1 0.00 0.00 0.21; Ru(s) 0.00 0.01 -1.46; H(l) 2.01 0.36 1.58; H(l) -0.53 2.05 1.58; H(l) 2.45 -1.64 0.22"}, "run_times": ["a search for a fragment's layers with the learned potential PET-MAD (109 atoms): 948 s on 16 vCPUs (AMD EPYC).", "anneals by molecular dynamics, and relaxations with a learned potential, and not DFT (100 atoms): 87 s on one shared H100.", "relaxations with a learned potential, and not DFT, 2 runs (100 to 101 atoms): 1 s each on one shared H100.", "rev-vdW-DF2 relaxation of a slab in our DFT code, 11 runs (100 to 101 atoms): 35 to 82 s each on 16 vCPUs (AMD EPYC, Intel Xeon).", "rev-vdW-DF2 single point on a slab in our DFT code, with a search for lower electronic states, 4 runs (100 to 101 atoms): 27 to 234 s each on 16 vCPUs (AMD EPYC, Intel Xeon).", "a search for a fragment's poses with the learned potential PET-MAD (85 atoms): 38 s on 16 vCPUs (AMD EPYC).", "a search for a fragment's poses among spectators with the learned potential PET-MAD (101 atoms): 135 s on 16 vCPUs (Intel Xeon).", "a search for spectators' places around a held fragment with the learned potential PET-MAD (101 atoms): 91 s on 16 vCPUs (Intel Xeon).", "r²SCAN+rVV10 single point on a slab in our DFT code, with a search for lower electronic states, 2 runs (100 to 101 atoms): 105 to 170 s each on 16 vCPUs (AMD EPYC, Intel Xeon).", "optB88-vdW single point on a slab in our DFT code, with a search for lower electronic states, 2 runs (100 to 101 atoms): 35 to 44 s each on 16 vCPUs (AMD EPYC).", "RPBE single point on a slab in our DFT code, with a search for lower electronic states, 2 runs (100 to 101 atoms): 28 to 38 s each on 16 vCPUs (AMD EPYC).", "rev-vdW-DF2 force constants of an adsorbate by finite differences in our DFT code (101 atoms): 88 s on 16 vCPUs (Intel Xeon)."]}